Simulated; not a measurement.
{"formula": "C6H8CdCl2N2", "space_group": "P2_1/m", "property": "band gap", "method": {"name": "HSE06, without phonons or spin–orbit coupling, but for the values that name the coupling", "program": "dft", "known_error": "In our tests on ten ionic halides to which it gave 4 to 6 eV, HSE06 was 1.1 to 2.6 eV narrower than the measured band gap."}, "notes": ["HSE06's band edges were sought on its k-mesh, at points where the ground state's bands lie at or near their edges, and where its own levels pointed to a narrower gap. So a place that symmetry doesn't fix is usually taken from those bands, and is only rough.", "Coordinates of k are in the reciprocal axes of the conventional cell."], "values": {"band_gap_eV": 4.21, "gap_type": "indirect", "valence_top_at": "zone-boundary point k = (0, 0, 0.5)", "conduction_bottom_at": "Γ", "least_direct_gap_eV": 4.33, "least_direct_gap_at": "near k = (0.03, 0, −0.16)", "band_gap_with_spin_orbit_eV": 4.21}, "structure": {"cell": {"a": 6.062, "b": 7.517, "c": 9.954, "beta": 107.63}, "sites": [["N", "4f", 0.3421, 0.0587, 0.1892], ["H", "4f", 0.1741, 0.0848, 0.6068], ["H", "4f", 0.2546, 0.5779, 0.4105], ["H", "4f", 0.4015, 0.5655, 0.2211], ["H", "4f", 0.459, 0.1149, 0.1467], ["Cd", "2a", 0, 0, 0], ["C", "4f", 0.2119, 0.1576, 0.5224], ["C", "4f", 0.2573, 0.0663, 0.4125], ["C", "4f", 0.3074, 0.1568, 0.3034], ["Cl", "2e", 0.1135, 0.25, 0.8499], ["Cl", "2e", 0.7607, 0.25, 0.0827]], "relaxed_in": "r²SCAN+rVV10", "starting_structure": "a measured one from the Crystallography Open Database"}, "ground_state": {"method": "r²SCAN+rVV10", "program": "dft", "energy_above_hull_meV_per_atom": 137, "band_gap_eV": 3.44, "magnetic_order": "none"}, "notes_on_the_results": {"notes": ["Spin–orbit coupling doesn't change the gap in r²SCAN on this structure, and so is taken not to change HSE06's."]}, "run_times": {"this_property": ["HSE06 single point with band energies (38 atoms, 12 k-points, bands at 7 k-points): 30 s on 16 vCPUs (AMD EPYC).", "r²SCAN single point (38 atoms, 24 k-points): 37 s on 4 vCPUs (Intel Xeon).", "r²SCAN single point (38 atoms, 90 k-points): 11 s on 16 vCPUs (AMD EPYC).", "r²SCAN single point with band energies, 4 runs (38 atoms, 24 k-points): from 7 s (bands at 10 k-points) to 18 s (bands at 85 k-points) on 16 vCPUs (AMD EPYC), summing to 44 s.", "r²SCAN+SOC single point with band energies (38 atoms, 24 k-points, with a search for the band edges over many further k-points): 20 s on 16 vCPUs (AMD EPYC).", "Together these used 30 vCPU-minutes.", "Of these, the runs added for a study of the band edges with spin–orbit coupling (methods run: r²SCAN, r²SCAN+SOC) used 22 vCPU-minutes.", "A calculation may also rest on runs that weren't added for it."]}}